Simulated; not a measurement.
{"material": "amorphous SiO₂/largely crystalline HfO₂ with an oxide layer of 50% C and 50% Gd", "family": "dipole layers between amorphous silica and largely crystalline hafnia", "design": {"dopant": "Gd", "codopant": "C", "share": 50}, "added_cations_1e14_per_cm2": {"C": 3.63, "Gd": 3.63}, "method": "Learned potentials made this structure. NEP89 quenched the two films, and PET-MAD relaxed them, and then, with every mass set to 25 u, melted the middle of the stack at 5000 K, held it at 3200 K for 4.5 ps, cooled it to 1400 K in 9 ps and then to 100 K, and relaxed it. r²SCAN in VASP at 420 eV (PAW, Γ point, dipole correction) then relaxed it for up to 12 steps, towards 0.12 eV/Å. Atoms tagged 0 stayed where the potentials put them, and those tagged 2 moved as one body. A threshold shift is the vacuum step of a blank, which is the same stack with a layer of HfO₂, less this stack's. The learned potential is poor for open 4f shells, so it melted Y in place of Gd, and only the DFT relaxation tells the two apart. There Gd is trivalent, with its 4f electrons held in the core, so their levels are left out of the gap. In trials with C alone, no chain of bonds joined the silica to the hafnia in 12 of 16 cells. The shift of such a cell is that of two separate faces with the oxide between them, and not of a bonded gate stack. About half of the carbon was free CO₂. Our DFT code has no PAW file of Eu, Gd or Yb with 4f in the core, so VASP calculated these cells. The undoped ones are our DFT code's.", "check_against_measurements": "This method missed its check: for six elements, differences between mean shifts were 0.32 V off, where 0.25 was allowed and predicting no change gives 0.44. That supports a large change's direction, and not its size. The other quantities are unchecked. No measured shift was compared for C. Measured with Gd alone, in other stacks: about −0.35 V from a cap of unknown dose, though +0.11 V without the gate's silicon overlayer (Caraveo-Frescas et al., Applied Physics Letters, 2012).", "limits": "There is no silicon channel, gate metal or fixed charge, and the layer was put at the interface by hand. The potentials have no explicit long-range electrostatics. PET-MAD's energies favour large dipoles more than r²SCAN's do, so it probably exaggerates differences between layers. The slab's free faces can set its gap. The melt's height is fixed by an assumed volume for each oxide, which the added thickness mostly repeats.", "note": "This is one small glass. Its step scatters from glass to glass by 0.6 to 1.2 V, depending on the layer, so only the mean of many is a prediction. A state's shares are of its weight inside VASP's PAW spheres, and another division would give other shares.", "zero_of_the_shifts": "The blank only adds HfO₂ to HfO₂, which should shift nothing, yet its vacuum step lies 0.26 ± 0.05 V from that of the stack with no layer, for an unknown cause. So the zero of these shifts is unsure by about that much, and those from the blank were mostly more negative than the measured ones.", "threshold_shift_of_all_cells_V": {"mean": -0.53, "standard_error": 0.09, "cells": 125, "mean_from_the_stack_with_no_layer": -0.276}, "r2SCAN": {"vacuum_step_hafnia_less_silica_eV": 0.545, "slab_gap_eV": 3.435, "highest_filled_state_shares": {"O": 0.94, "Si": 0.0, "Hf": 0.05, "Gd": 0.0, "C": 0.0}, "lowest_empty_state_shares": {"O": 0.55, "Si": 0.42, "Hf": 0.01, "Gd": 0.02, "C": 0.0}, "threshold_shift_V": -1.341, "largest_force_left_eV_per_angstrom": 0.203, "dopants": {"C": {"effective_coordination_number": 2.69, "oxygen_bond_angstrom": 1.261, "share_of_its_oxygens_on_Si": 0.0, "share_of_its_oxygens_on_Hf": 0.55}, "Gd": {"effective_coordination_number": 5.54, "oxygen_bond_angstrom": 2.316, "share_of_its_oxygens_on_Si": 0.27, "share_of_its_oxygens_on_Hf": 0.64}}, "Si_O_Si_bridges": 44, "oxygens_on_one_Si": 7, "O_O_bonds": 0}, "structure_from_the_learned_potentials": {"cell_angstrom": [10.5, 10.5, 30.0], "elements": "O Si O O Si O O O Si O O O Si Si O O Si O O Si Si Si O O O O O O O Si Si O O Si O Si Si O Si O O O O O O O Si O O Si O Si O Si O Si O O O Si O O O Si O O Si Si O O O O O O Hf O O Hf O Hf O Hf O O Hf O O O O O O Hf O O Hf Hf O O Hf O Hf O O O O O O Hf Hf Hf O Hf O Hf Hf O Hf O O O O Hf O O O Hf Hf O O Hf O O O Hf O O Hf O O O Hf O O O Gd O C O O O C O C Gd O O Gd C O O O O O Gd O O", "tags": "1110100111100111100000000110110111001101000010001111101001101001000010112221222212112121221121211111221121111122211211221122122112221211122212211111111111111111111111", "positions_angstrom": [[9.773, 6.569, 14.799], [8.847, 6.499, 16.234], [5.936, 6.122, 9.264], [5.727, 4.44, 7.453], [4.828, 8.646, 11.554], [9.86, 3.636, 6.054], [4.069, 10.345, 7.792], [7.891, 7.233, 10.528], [10.065, 8.03, 14.034], [6.901, 3.843, 9.823], [6.187, 8.106, 12.294], [3.89, 1.062, 5.45], [5.192, 7.603, 6.238], [5.783, 1.215, 11.23], [0.845, 4.808, 10.139], [3.2, 5.81, 9.342], [1.607, 6.118, 9.452], [2.062, 2.992, 5.802], [9.553, 6.292, 6.212], [6.739, 4.906, 8.611], [4.602, 10.347, 6.247], [10.162, 10.208, 6.679], [0.714, 2.523, 7.99], [4.682, 3.587, 5.365], [3.867, 2.398, 7.708], [8.848, 4.864, 16.189], [0.831, 7.924, 12.989], [0.279, 1.008, 5.882], [8.845, 2.158, 9.156], [8.34, 8.499, 9.524], [3.622, 2.554, 6.089], [1.468, 7.349, 10.502], [2.314, 1.541, 12.419], [7.765, 8.227, 11.845], [6.201, 0.14, 6.414], [4.479, 6.776, 9.081], [1.806, 8.35, 11.768], [0.573, 1.757, 10.481], [4.22, 1.172, 8.734], [2.996, 1.032, 9.829], [7.399, 4.626, 5.477], [4.439, 8.884, 5.54], [8.222, 4.952, 7.924], [5.248, 6.187, 5.443], [5.505, 1.488, 9.631], [1.017, 6.368, 7.919], [5.783, 4.693, 5.861], [9.318, 7.638, 8.547], [7.37, 7.051, 16.423], [0.172, 3.999, 11.342], [1.47, 9.842, 11.207], [1.925, 0.885, 11.027], [8.688, 8.142, 13.145], [8.778, 4.847, 6.378], [5.216, 10.211, 11.43], [7.301, 9.563, 6.917], [8.658, 9.953, 6.138], [0.671, 4.077, 12.801], [3.379, 8.329, 12.257], [10.303, 7.266, 7.303], [7.351, 1.695, 11.317], [10.142, 0.188, 8.234], [4.367, 7.405, 7.608], [8.01, 2.821, 10.358], [7.586, 9.566, 8.52], [0.325, 8.695, 6.649], [10.347, 1.604, 9.001], [0.586, 2.57, 6.374], [9.12, 3.695, 11.192], [6.732, 8.081, 6.515], [8.401, 9.462, 10.889], [4.567, 8.04, 10.082], [8.781, 9.433, 22.62], [5.281, 6.71, 22.819], [1.782, 8.184, 24.205], [2.18, 2.886, 15.148], [3.523, 1.789, 24.629], [0.028, 0.348, 23.099], [5.274, 4.181, 22.623], [0.028, 5.597, 23.106], [8.854, 4.843, 18.923], [5.284, 8.184, 24.21], [3.467, 5.44, 21.077], [1.634, 2.801, 18.903], [7.029, 0.346, 23.106], [8.341, 7.989, 19.791], [7.027, 1.786, 24.634], [3.818, 2.992, 20.551], [0.031, 9.48, 24.572], [1.779, 6.71, 22.817], [3.576, 10.248, 14.326], [8.462, 3.757, 20.579], [1.778, 1.46, 22.813], [3.561, 6.73, 17.601], [8.775, 2.933, 24.21], [0.12, 1.481, 19.45], [3.552, 0.251, 20.995], [0.726, 8.211, 19.372], [5.098, 1.455, 20.398], [6.461, 3.034, 20.135], [1.776, 2.932, 24.206], [7.034, 9.48, 24.582], [7.174, 2.307, 16.612], [9.877, 7.081, 17.377], [3.531, 7.04, 24.629], [4.77, 1.27, 18.392], [7.025, 9.848, 17.511], [5.192, 4.655, 20.329], [8.656, 3.272, 17.45], [3.722, 1.819, 13.814], [0.028, 1.785, 24.63], [3.529, 5.597, 23.104], [8.78, 6.711, 22.818], [5.918, 0.863, 16.831], [1.837, 4.155, 20.443], [8.778, 1.463, 22.817], [1.882, 9.523, 20.447], [1.704, 0.19, 18.693], [3.533, 9.482, 24.581], [0.032, 7.038, 24.633], [10.489, 3.046, 20.782], [7.818, 9.846, 19.395], [5.286, 9.431, 22.624], [5.279, 1.459, 22.82], [7.089, 5.275, 21.082], [8.782, 8.184, 24.207], [7.028, 5.596, 23.107], [8.698, 2.194, 19.179], [0.17, 5.614, 20.899], [3.528, 0.346, 23.103], [7.019, 4.228, 24.584], [1.785, 9.431, 22.619], [3.23, 8.088, 20.558], [5.275, 2.934, 24.209], [6.938, 0.454, 20.908], [0.245, 0.221, 20.979], [5.069, 7.994, 20.849], [8.77, 4.183, 22.626], [7.033, 7.036, 24.635], [1.776, 4.181, 22.623], [9.839, 6.762, 19.446], [0.021, 4.228, 24.58], [3.524, 4.231, 24.581], [5.535, 6.577, 19.543], [5.708, 7.791, 17.629], [5.101, 2.022, 12.441], [3.225, 5.69, 18.246], [3.796, 3.949, 14.072], [8.606, 3.117, 13.984], [4.445, 1.71, 15.74], [2.78, 4.064, 14.813], [4.072, 4.695, 18.418], [7.685, 3.77, 13.677], [0.461, 9.19, 17.301], [10.287, 9.074, 15.202], [9.554, 10.388, 18.458], [0.15, 4.157, 15.01], [3.582, 9.919, 15.56], [6.796, 4.422, 13.367], [2.208, 5.108, 15.189], [4.686, 9.497, 16.123], [2.536, 10.096, 16.29], [10.32, 2.688, 16.679], [2.778, 1.756, 17.42], [5.736, 9.168, 19.469], [2.038, 5.542, 18.757]]}, "structure_after_r2SCAN": {"cell_angstrom": [10.5, 10.5, 30.0], "elements": "O Si O O Si O O O Si O O O Si Si O O Si O O Si Si Si O O O O O O O Si Si O O Si O Si Si O Si O O O O O O O Si O O Si O Si O Si O Si O O O Si O O O Si O O Si Si O O O O O O Hf O O Hf O Hf O Hf O O Hf O O O O O O Hf O O Hf Hf O O Hf O Hf O O O O O O Hf Hf Hf O Hf O Hf Hf O Hf O O O O Hf O O O Hf Hf O O Hf O O O Hf O O Hf O O O Hf O O O Gd O C O O O C O C Gd O O Gd C O O O O O Gd O O", "tags": "1110100111100111100000000110110111001101000010001111101001101001000010112221222212112121221121211111221121111122211211221122122112221211122212211111111111111111111111", "positions_angstrom": [[9.938, 6.627, 14.641], [9.022, 6.561, 16.072], [5.948, 6.135, 9.235], [5.727, 4.44, 7.453], [4.819, 8.702, 11.53], [9.86, 3.636, 6.054], [4.069, 10.345, 7.792], [7.855, 7.248, 10.522], [10.103, 8.107, 13.92], [6.904, 3.832, 9.807], [6.168, 8.171, 12.284], [3.89, 1.062, 5.45], [5.192, 7.603, 6.238], [5.804, 1.252, 11.17], [0.916, 4.731, 10.069], [3.225, 5.786, 9.316], [1.624, 6.069, 9.433], [2.062, 2.992, 5.802], [9.553, 6.292, 6.212], [6.739, 4.906, 8.611], [4.602, 10.347, 6.247], [10.162, 10.208, 6.679], [0.714, 2.523, 7.99], [4.682, 3.587, 5.365], [3.867, 2.398, 7.708], [8.957, 4.932, 16.012], [0.795, 7.995, 12.812], [0.279, 1.008, 5.882], [8.84, 2.12, 9.147], [8.336, 8.496, 9.523], [3.622, 2.554, 6.089], [1.494, 7.359, 10.406], [2.338, 1.515, 12.427], [7.746, 8.254, 11.84], [6.201, 0.14, 6.414], [4.479, 6.776, 9.081], [1.788, 8.406, 11.633], [0.611, 1.91, 10.487], [4.22, 1.172, 8.734], [3.002, 1.094, 9.819], [7.399, 4.626, 5.477], [4.439, 8.884, 5.54], [8.222, 4.952, 7.924], [5.248, 6.187, 5.443], [5.551, 1.466, 9.556], [1.017, 6.368, 7.919], [5.783, 4.693, 5.861], [9.318, 7.638, 8.547], [7.571, 7.164, 16.229], [0.29, 3.75, 11.196], [1.429, 9.895, 11.039], [1.96, 0.919, 11.033], [8.665, 8.166, 13.123], [8.778, 4.847, 6.378], [5.228, 10.255, 11.372], [7.301, 9.563, 6.917], [8.658, 9.953, 6.138], [0.789, 3.889, 12.657], [3.339, 8.438, 12.167], [10.303, 7.266, 7.303], [7.377, 1.695, 11.301], [10.142, 0.188, 8.234], [4.367, 7.405, 7.608], [8.03, 2.832, 10.355], [7.586, 9.566, 8.52], [0.325, 8.695, 6.649], [10.347, 1.604, 9.001], [0.586, 2.57, 6.374], [9.179, 3.7, 11.106], [6.732, 8.081, 6.515], [8.42, 9.47, 10.873], [4.588, 8.044, 10.07], [8.971, 9.528, 22.374], [5.472, 6.805, 22.573], [1.972, 8.28, 23.959], [2.408, 3.067, 15.076], [3.714, 1.884, 24.383], [0.218, 0.443, 22.853], [5.465, 4.276, 22.376], [0.218, 5.692, 22.86], [9.066, 4.939, 18.728], [5.474, 8.279, 23.964], [3.646, 5.507, 20.831], [1.728, 2.987, 18.706], [7.22, 0.441, 22.86], [8.567, 8.084, 19.529], [7.217, 1.881, 24.388], [4.022, 3.058, 20.217], [0.222, 9.575, 24.326], [1.97, 6.805, 22.571], [3.758, 10.371, 14.151], [8.632, 3.864, 20.366], [1.968, 1.556, 22.567], [3.752, 6.796, 17.333], [8.966, 3.028, 23.964], [0.291, 1.605, 19.27], [3.755, 0.36, 20.756], [0.928, 8.332, 19.165], [5.33, 1.544, 20.205], [6.654, 3.131, 19.932], [1.966, 3.027, 23.96], [7.225, 9.575, 24.336], [7.369, 2.387, 16.39], [10.093, 7.132, 17.176], [3.721, 7.135, 24.383], [5.09, 1.318, 18.196], [7.252, 9.942, 17.308], [5.365, 4.733, 20.09], [8.817, 3.357, 17.272], [3.808, 1.954, 13.747], [0.218, 1.88, 24.384], [3.719, 5.692, 22.858], [8.97, 6.806, 22.572], [6.159, 0.918, 16.6], [1.969, 4.302, 20.234], [8.968, 1.558, 22.571], [2.085, 9.638, 20.237], [1.911, 0.359, 18.521], [3.724, 9.577, 24.334], [0.223, 7.133, 24.387], [10.645, 3.145, 20.6], [8.02, 9.935, 19.193], [5.477, 9.526, 22.378], [5.47, 1.554, 22.574], [7.266, 5.377, 20.844], [8.972, 8.279, 23.961], [7.219, 5.691, 22.861], [8.874, 2.296, 18.986], [0.393, 5.72, 20.662], [3.719, 0.442, 22.857], [7.209, 4.323, 24.338], [1.976, 9.526, 22.373], [3.443, 8.213, 20.342], [5.466, 3.029, 23.962], [7.152, 0.55, 20.686], [0.44, 0.314, 20.758], [5.269, 8.07, 20.648], [8.96, 4.278, 22.38], [7.223, 7.131, 24.388], [1.966, 4.276, 22.377], [10.059, 6.865, 19.216], [0.211, 4.323, 24.334], [3.714, 4.326, 24.334], [5.676, 6.647, 19.322], [5.871, 7.878, 17.414], [5.076, 2.147, 12.27], [3.399, 5.76, 17.982], [3.941, 4.104, 13.846], [8.669, 3.167, 13.851], [4.681, 1.815, 15.54], [2.949, 4.254, 14.622], [4.232, 4.736, 18.139], [7.716, 3.829, 13.648], [0.643, 9.336, 17.107], [10.346, 9.205, 15.021], [9.741, 10.516, 18.272], [0.296, 4.21, 14.844], [3.78, 10.032, 15.391], [6.79, 4.484, 13.411], [2.336, 5.306, 14.924], [4.9, 9.609, 15.925], [2.746, 10.207, 16.133], [10.45, 2.753, 16.477], [3.088, 1.978, 17.4], [5.979, 9.233, 19.284], [2.218, 5.644, 18.517]]}, "run_times": ["melt and quench of 2 cells with the learned potential PET-MAD, 64 runs (166 atoms): 3,452 to 7,091 s each on 4 vCPUs (AMD EPYC).", "r²SCAN relaxation in VASP, 126 runs (166 atoms): 1,033 to 8,499 s each on 16 vCPUs (AMD EPYC, Intel Xeon).", "HSE06 single point in VASP, 4 runs (166 atoms): 1,476 to 3,916 s each on 16 vCPUs (AMD EPYC)."]}